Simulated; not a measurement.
{"pair": "In–Sb", "atomic_numbers": [49, 51], "series": ["Short-range repulsion between In and another atom", "Short-range repulsion between Sb and another atom"], "about": "The energy of two neutral atoms as they're pushed together, over that of the separate atoms in the same method. It sets how an ion scatters and slows in plasma etching, sputtering and implantation. Each value is that of the lowest electronic state found with the nuclei at rest. A real collision can be too fast to stay in that state, and can eject electrons, and in a solid the neighbours change the last few eV.", "method": "All-electron calculations in PySCF, spin-unrestricted, with scalar relativity (spin-free X2C), Gaussian nuclei, density fitting and no spin–orbit coupling. The basis is Dyall's uncontracted all-electron triple-zeta one, to which we added even-tempered diffuse functions, and d and f functions in its gaps. It has no counterpoise correction. Of the functionals, r²SCAN is the main one, and only ωB97M-V has a term for dispersion.", "search": "At each distance r²SCAN searched the spins and the numbers of filled σ, π, δ and φ orbitals, in the like double-zeta basis, with real orbitals and the symmetry C2v. It moved one electron at a time, tried the neighbouring distances' configurations and orbitals, and tried opposite spins on the two atoms. The other methods ranked up to twelve of its configurations within 2 eV of its lowest, in that basis. Its own lowest few and each of theirs were then run in the triple-zeta basis, where each method gives its lowest. They all start from r²SCAN's orbitals, so they can miss a state that it puts higher or lacks, as where Hartree–Fock would part the two spins further, or slide into another of the same symmetry. No solution's stability was tested, so one may be a saddle point, and too high. For each free atom, up to eight within 2 eV were run in every method. A d-block atom was also run from every high-spin filling of its s and d orbitals, and of their hybrids. Under about 100 eV, Hartree–Fock then made a like search of its own for the pair, and gives the lower of its two results. MP2 and CCSD(T) weren't run on that search's states.", "correlated_methods": "CCSD(T) is unrestricted MP2 in the triple-zeta basis, plus the difference between CCSD(T) and MP2 in the double-zeta one, without its highest empty orbitals. For the pair it's the lowest over the configurations that are lowest in r²SCAN, ωB97M-V or MP2. A run with an amplitude over 0.6 has broken down, and isn't counted, for the pair or for an atom. CCSD(T) also needs the same Hartree–Fock determinant in both bases. So under 100 eV it isn't given where a jump in the difference between their MP2 correlation energies suggests otherwise, as at about 0.2% of points. MP2 and CCSD(T) correlate the outer 28 of the 100 electrons, and are given only at distances where a gap still lies between those and the rest. In MP2 tests of four heavy pairs that freeze shallow shells, that raised the repulsion by up to 4% at 20 to 110 eV, and by up to 16% at a few eV.", "formulas": "ZBL, Kr–C and Molière aren't calculations of this pair. They're the general screened Coulomb formulas that simulators of sputtering and implantation use, with the last two on Firsov's screening length, as in SDTrimSP's manual (Mutzke et al., report IPP 2019-02).", "numerical_checks": "A sample of 89 pairs was searched again, about twice as widely. Atoms with open d shells are the hardest to search, and there is one such atom in 39 of those pairs, and two in 14. Of the sample's 1845 distances, the second search was over 0.05 eV lower at 5 (at worst by 0.08 eV, for Mg–La at 2.2 Å, or 4% of its energy of 2.11 eV), and the first at 4 (at worst by 0.12 eV, for Br–Zr at 2 Å, or 7.1% of its energy of -1.67 eV). At 24 test geometries of 12 pairs, a much finer grid, exact integrals on the same density, and dropping fewer nearly dependent functions each moved r²SCAN's repulsion by at most 0.004 eV, and at most 0.7%.", "lab_check": "This sort of pair hasn't been checked against measurements, which we have only for pairs of noble gases. Pairs of noble gases missed our check against 26 curves of 14 pairs, which were fitted to the scattering of fast beams between 1954 and 1974, and mostly come from one review (Leonas, Sov. Phys. Usp. 15, 266 (1973)). At the middles of those curves, from 0.4 to 78 eV, r²SCAN's closest approach is off by a mean 5.4% (the mark was 5%, the signed mean is +3.7% and the worst 13%), CCSD(T)'s by 5.4% and the ZBL formula's by 9.7%. In its changes between pairs, of a mean 0.61 Å, r²SCAN is off by 21% (the mark was a third), with the right sign in 219 of the 222 over 0.1 Å.", "doubts": ["Some of these results are doubtful; see the notes after them."], "free_atoms_in_r²SCAN": {"In": {"spin": 1, "highest_filled_level_eV": -3.06}, "Sb": {"spin": 3, "highest_filled_level_eV": -5.83}}, "energies_eV": [{"distance_Å": 0.35, "r²SCAN": 9277.9, "LDA": 9250.5, "PBE0": 9271.5, "ωB97M-V": 9277.1, "Hartree–Fock": 9293.6, "ZBL": 9582.1, "Kr–C": 8852.1, "Molière": 10002.5}, {"distance_Å": 0.4, "r²SCAN": 6455.8, "LDA": 6433.6, "PBE0": 6451.6, "ωB97M-V": 6456.2, "Hartree–Fock": 6471.3, "ZBL": 6608.0, "Kr–C": 6063.0, "Molière": 7164.5}, {"distance_Å": 0.45, "r²SCAN": 4693.5, "LDA": 4674.4, "PBE0": 4690.7, "ωB97M-V": 4694.7, "Hartree–Fock": 4710.7, "ZBL": 4685.7, "Kr–C": 4264.0, "Molière": 5241.9}, {"distance_Å": 0.5, "r²SCAN": 3492.8, "LDA": 3475.2, "PBE0": 3490.7, "ωB97M-V": 3494.6, "Hartree–Fock": 3512.5, "ZBL": 3398.5, "Kr–C": 3065.3, "Molière": 3895.5}, {"distance_Å": 0.6, "r²SCAN": 1985.5, "LDA": 1970.9, "PBE0": 1983.7, "ωB97M-V": 1987.1, "Hartree–Fock": 2003.7, "ZBL": 1884.1, "Kr–C": 1669.2, "Molière": 2223.8}, {"distance_Å": 0.7, "r²SCAN": 1152.8, "LDA": 1142.5, "PBE0": 1152.2, "ωB97M-V": 1154.9, "Hartree–Fock": 1167.1, "ZBL": 1101.1, "Kr–C": 958.5, "Molière": 1309.1}, {"distance_Å": 0.8, "r²SCAN": 708.3, "LDA": 700.3, "PBE0": 707.9, "ωB97M-V": 710.2, "Hartree–Fock": 719.4, "ZBL": 669.2, "Kr–C": 572.0, "Molière": 787.4}, {"distance_Å": 0.9, "r²SCAN": 452.8, "LDA": 446.3, "PBE0": 452.7, "ωB97M-V": 454.6, "Hartree–Fock": 462.3, "MP2": 455.7, "CCSD(T)": 457.3, "ZBL": 419.5, "Kr–C": 351.0, "Molière": 481.2}, {"distance_Å": 1.0, "r²SCAN": 288.1, "LDA": 282.8, "PBE0": 287.9, "ωB97M-V": 289.2, "Hartree–Fock": 296.2, "MP2": 288.8, "CCSD(T)": 290.6, "ZBL": 269.9, "Kr–C": 219.9, "Molière": 297.8}, {"distance_Å": 1.1, "r²SCAN": 182.7, "LDA": 178.6, "PBE0": 182.6, "ωB97M-V": 183.4, "Hartree–Fock": 188.5, "MP2": 182.7, "CCSD(T)": 184.0, "ZBL": 177.6, "Kr–C": 139.9, "Molière": 186.2}, {"distance_Å": 1.2, "r²SCAN": 116.5, "LDA": 113.2, "PBE0": 116.5, "ωB97M-V": 117.1, "Hartree–Fock": 121.0, "MP2": 116.0, "CCSD(T)": 117.1, "ZBL": 119.3, "Kr–C": 90.06, "Molière": 117.4}, {"distance_Å": 1.3, "r²SCAN": 74.95, "LDA": 72.22, "PBE0": 75.01, "ωB97M-V": 75.42, "Hartree–Fock": 78.75, "MP2": 74.26, "CCSD(T)": 75.25, "ZBL": 81.58, "Kr–C": 58.52, "Molière": 74.49}, {"distance_Å": 1.4, "r²SCAN": 48.62, "LDA": 46.27, "PBE0": 48.73, "ωB97M-V": 49.04, "Hartree–Fock": 52.05, "MP2": 47.89, "CCSD(T)": 48.77, "ZBL": 56.74, "Kr–C": 38.3, "Molière": 47.57}, {"distance_Å": 1.5, "r²SCAN": 31.66, "LDA": 29.58, "PBE0": 31.8, "ωB97M-V": 32.03, "Hartree–Fock": 34.88, "MP2": 30.95, "CCSD(T)": 31.76, "ZBL": 40.07, "Kr–C": 25.23, "Molière": 30.53}, {"distance_Å": 1.6, "r²SCAN": 20.54, "LDA": 18.65, "PBE0": 20.69, "ωB97M-V": 20.88, "Hartree–Fock": 23.63, "MP2": 19.91, "CCSD(T)": 20.64, "ZBL": 28.69, "Kr–C": 16.7, "Molière": 19.68}, {"distance_Å": 1.8, "r²SCAN": 8.207, "LDA": 6.603, "PBE0": 8.341, "ωB97M-V": 8.498, "Hartree–Fock": 11.08, "MP2": 7.722, "CCSD(T)": 8.307, "ZBL": 15.25, "Kr–C": 7.407, "Molière": 8.273}, {"distance_Å": 2.0, "r²SCAN": 2.676, "LDA": 1.286, "PBE0": 2.785, "ωB97M-V": 2.938, "Hartree–Fock": 5.078, "MP2": 2.32, "CCSD(T)": 2.764, "ZBL": 8.424, "Kr–C": 3.329, "Molière": 3.521}, {"distance_Å": 2.2, "r²SCAN": 0.171, "LDA": -0.902, "PBE0": 0.281, "ωB97M-V": 0.379, "Hartree–Fock": 1.944, "MP2": 0.077, "CCSD(T)": 0.39, "ZBL": 4.796, "Kr–C": 1.511, "Molière": 1.514}, {"distance_Å": 2.4, "r²SCAN": -1.102, "LDA": -1.886, "PBE0": -0.999, "ωB97M-V": -0.889, "Hartree–Fock": 0.535, "MP2": -0.826, "CCSD(T)": -0.782, "ZBL": 2.793, "Kr–C": 0.692, "Molière": 0.656}, {"distance_Å": 2.6, "r²SCAN": -1.53, "LDA": -2.229, "PBE0": -1.436, "ωB97M-V": -1.332, "Hartree–Fock": -0.183, "MP2": -1.204, "CCSD(T)": -1.222, "ZBL": 1.654, "Kr–C": 0.319, "Molière": 0.286}], "closest_approach": {"about": "The turning point of a head-on collision with that energy in the centre-of-mass frame, by interpolating each method's energies.", "values": [{"energy_eV": 1, "distance_Å": {"r²SCAN": 2.117, "LDA": 2.019, "PBE0": 2.127, "ωB97M-V": 2.136, "Hartree–Fock": 2.319, "MP2": 2.095, "CCSD(T)": 2.133, "ZBL": 2.797, "Kr–C": 2.306, "Molière": 2.299}, "formulas'_errors_in_%_of_r²SCAN's_distance": {"ZBL": 32.1, "Kr–C": 8.9, "Molière": 8.6}, "of_the_methods_but_Hartree–Fock": {"spread_in_%_of_r²SCAN's_distance": 5.6, "against_ZBL": "all stop the atoms closer together"}}, {"energy_eV": 3, "distance_Å": {"r²SCAN": 1.982, "LDA": 1.915, "PBE0": 1.988, "ωB97M-V": 1.997, "Hartree–Fock": 2.115, "MP2": 1.962, "CCSD(T)": 1.987, "ZBL": 2.373, "Kr–C": 2.026, "Molière": 2.038}, "formulas'_errors_in_%_of_r²SCAN's_distance": {"ZBL": 19.7, "Kr–C": 2.2, "Molière": 2.8}, "of_the_methods_but_Hartree–Fock": {"spread_in_%_of_r²SCAN's_distance": 4.1, "against_ZBL": "all stop the atoms closer together"}}, {"energy_eV": 10, "distance_Å": {"r²SCAN": 1.759, "LDA": 1.725, "PBE0": 1.762, "ωB97M-V": 1.765, "Hartree–Fock": 1.827, "MP2": 1.748, "CCSD(T)": 1.761, "ZBL": 1.941, "Kr–C": 1.726, "Molière": 1.756}, "formulas'_errors_in_%_of_r²SCAN's_distance": {"ZBL": 10.4, "Kr–C": -1.9, "Molière": -0.1}, "of_the_methods_but_Hartree–Fock": {"spread_in_%_of_r²SCAN's_distance": 2.3, "against_ZBL": "all stop the atoms closer together"}}, {"energy_eV": 30, "distance_Å": {"r²SCAN": 1.513, "LDA": 1.497, "PBE0": 1.514, "ωB97M-V": 1.515, "Hartree–Fock": 1.538, "MP2": 1.507, "CCSD(T)": 1.513, "ZBL": 1.586, "Kr–C": 1.458, "Molière": 1.504}, "formulas'_errors_in_%_of_r²SCAN's_distance": {"ZBL": 4.9, "Kr–C": -3.6, "Molière": -0.6}, "of_the_methods_but_Hartree–Fock": {"spread_in_%_of_r²SCAN's_distance": 1.2, "against_ZBL": "all stop the atoms closer together"}}, {"energy_eV": 100, "distance_Å": {"r²SCAN": 1.234, "LDA": 1.227, "PBE0": 1.234, "ωB97M-V": 1.236, "Hartree–Fock": 1.244, "MP2": 1.233, "CCSD(T)": 1.235, "ZBL": 1.246, "Kr–C": 1.176, "Molière": 1.235}, "formulas'_errors_in_%_of_r²SCAN's_distance": {"ZBL": 0.9, "Kr–C": -4.7, "Molière": 0.1}, "of_the_methods_but_Hartree–Fock": {"spread_in_%_of_r²SCAN's_distance": 0.7, "against_ZBL": "all stop the atoms closer together"}}, {"energy_eV": 300, "distance_Å": {"r²SCAN": 0.991, "LDA": 0.987, "PBE0": 0.991, "ωB97M-V": 0.992, "Hartree–Fock": 0.997, "MP2": 0.992, "CCSD(T)": 0.993, "ZBL": 0.976, "Kr–C": 0.933, "Molière": 0.998}, "formulas'_errors_in_%_of_r²SCAN's_distance": {"ZBL": -1.6, "Kr–C": -5.8, "Molière": 0.7}, "of_the_methods_but_Hartree–Fock": {"spread_in_%_of_r²SCAN's_distance": 0.6, "against_ZBL": "all stop the atoms farther apart"}}, {"energy_eV": 1000, "distance_Å": {"r²SCAN": 0.728, "LDA": 0.726, "PBE0": 0.728, "ωB97M-V": 0.729, "Hartree–Fock": 0.731, "ZBL": 0.719, "Kr–C": 0.692, "Molière": 0.753}, "formulas'_errors_in_%_of_r²SCAN's_distance": {"ZBL": -1.3, "Kr–C": -5.0, "Molière": 3.3}, "of_the_methods_but_Hartree–Fock": {"spread_in_%_of_r²SCAN's_distance": 0.3, "against_ZBL": "all stop the atoms farther apart"}}, {"energy_eV": 3000, "distance_Å": {"r²SCAN": 0.526, "LDA": 0.525, "PBE0": 0.526, "ωB97M-V": 0.526, "Hartree–Fock": 0.527, "ZBL": 0.52, "Kr–C": 0.503, "Molière": 0.546}, "formulas'_errors_in_%_of_r²SCAN's_distance": {"ZBL": -1.1, "Kr–C": -4.4, "Molière": 3.7}, "of_the_methods_but_Hartree–Fock": {"spread_in_%_of_r²SCAN's_distance": 0.2, "against_ZBL": "all stop the atoms farther apart"}}]}, "momentum_transfer_cross_section": {"about": "The classical scattering integral of 1 − cos θ over the impact area, at that energy in the centre-of-mass frame, by our own quadrature. A calculated curve counts only where it's positive, so the pair's attraction is left out. The nuclear stopping is the energy that the moving atom loses to one at rest, integrated over the impact area, and so is that area times half its loss in a head-on collision. It's for the elements' mean masses, and leaves out electronic stopping.", "values": [{"energy_eV": 100, "area_Å²": {"r²SCAN": 5.44, "LDA": 5.38, "PBE0": 5.44, "ωB97M-V": 5.45, "Hartree–Fock": 5.52, "MP2": 5.42, "CCSD(T)": 5.44, "ZBL": 5.63, "Kr–C": 4.95, "Molière": 5.39}, "formulas'_errors_in_%_of_r²SCAN's_area": {"ZBL": 3.4, "Kr–C": -9.0, "Molière": -1.0}, "nuclear_stopping": {"In on Sb": {"energy_in_the_laboratory_eV": 194, "eV_Å²": {"r²SCAN": 528.0, "ZBL": 546.0}}, "Sb on In": {"energy_in_the_laboratory_eV": 206, "eV_Å²": {"r²SCAN": 560.0, "ZBL": 579.0}}}}, {"energy_eV": 300, "area_Å²": {"r²SCAN": 3.59, "LDA": 3.56, "PBE0": 3.59, "ωB97M-V": 3.59, "Hartree–Fock": 3.62, "MP2": 3.59, "CCSD(T)": 3.6, "ZBL": 3.52, "Kr–C": 3.2, "Molière": 3.61}, "formulas'_errors_in_%_of_r²SCAN's_area": {"ZBL": -2.0, "Kr–C": -10.8, "Molière": 0.6}, "nuclear_stopping": {"In on Sb": {"energy_in_the_laboratory_eV": 583, "eV_Å²": {"r²SCAN": 1050.0, "ZBL": 1020.0}}, "Sb on In": {"energy_in_the_laboratory_eV": 618, "eV_Å²": {"r²SCAN": 1110.0, "ZBL": 1090.0}}}}, {"energy_eV": 1000, "area_Å²": {"r²SCAN": 2.05, "LDA": 2.04, "PBE0": 2.05, "ωB97M-V": 2.05, "Hartree–Fock": 2.06, "ZBL": 1.97, "Kr–C": 1.83, "Molière": 2.14}, "formulas'_errors_in_%_of_r²SCAN's_area": {"ZBL": -3.7, "Kr–C": -10.8, "Molière": 4.5}, "nuclear_stopping": {"In on Sb": {"energy_in_the_laboratory_eV": 1943, "eV_Å²": {"r²SCAN": 1990.0, "ZBL": 1910.0}}, "Sb on In": {"energy_in_the_laboratory_eV": 2060, "eV_Å²": {"r²SCAN": 2110.0, "ZBL": 2030.0}}}}, {"energy_eV": 3000, "area_Å²": {"r²SCAN": 1.11, "LDA": 1.1, "PBE0": 1.11, "ωB97M-V": 1.11, "Hartree–Fock": 1.11, "ZBL": 1.07, "Kr–C": 1.0, "Molière": 1.19}, "formulas'_errors_in_%_of_r²SCAN's_area": {"ZBL": -3.1, "Kr–C": -9.5, "Molière": 7.3}, "nuclear_stopping": {"In on Sb": {"energy_in_the_laboratory_eV": 5829, "eV_Å²": {"r²SCAN": 3230.0, "ZBL": 3130.0}}, "Sb on In": {"energy_in_the_laboratory_eV": 6181, "eV_Å²": {"r²SCAN": 3420.0, "ZBL": 3320.0}}}}]}, "electronic_states": {"about": "In r²SCAN. The screening is the energy as a share of the bare nuclei's repulsion. The spin is the excess of electrons with one spin over those with the other, or 2S. Where S² is well over S(S + 1), the determinant mixes several spin states, and its spin needn't be the true ground state's. Other methods' spins are given where their lowest configuration's differs. A dipole is positive if the second atom's end is. The next configuration's energy is over the lowest's, and is given only where one that was run lies within 1 eV. It has to differ in its numbers of σ, π, δ or φ electrons, or of doubly filled orbitals.", "values": [{"distance_Å": 0.35, "screening": 0.0902, "electrons": "36 σ, 40 π, 20 δ, 4 φ", "spin": 0, "S²": 0.0, "highest_filled_level_eV": -5.61, "dipole_D": -1.06, "spin_in_other_methods": {"Hartree–Fock": 2}, "next_configuration_eV": 0.25, "starts_tried": 9}, {"distance_Å": 0.4, "screening": 0.0718, "electrons": "36 σ, 40 π, 20 δ, 4 φ", "spin": 0, "S²": 0.0, "highest_filled_level_eV": -5.69, "dipole_D": -1.22, "spin_in_other_methods": {"Hartree–Fock": 2}, "next_configuration_eV": 0.16, "starts_tried": 12}, {"distance_Å": 0.45, "screening": 0.0587, "electrons": "36 σ, 40 π, 20 δ, 4 φ", "spin": 0, "S²": 0.0, "highest_filled_level_eV": -5.82, "dipole_D": -1.41, "spin_in_other_methods": {"Hartree–Fock": 2}, "next_configuration_eV": 0.56, "starts_tried": 12}, {"distance_Å": 0.5, "screening": 0.0485, "electrons": "37 σ, 40 π, 20 δ, 3 φ", "spin": 2, "S²": 2.01, "highest_filled_level_eV": -5.66, "dipole_D": -0.63, "starts_tried": 26}, {"distance_Å": 0.6, "screening": 0.0331, "electrons": "38 σ, 41 π, 20 δ, 1 φ", "spin": 2, "S²": 2.0, "highest_filled_level_eV": -4.02, "dipole_D": -0.79, "spin_in_other_methods": {"Hartree–Fock": 4}, "next_configuration_eV": 0.96, "starts_tried": 29}, {"distance_Å": 0.7, "screening": 0.0224, "electrons": "38 σ, 45 π, 17 δ", "spin": 2, "S²": 2.01, "highest_filled_level_eV": -3.08, "dipole_D": 0.34, "next_configuration_eV": 0.25, "starts_tried": 25}, {"distance_Å": 0.8, "screening": 0.0157, "electrons": "39 σ, 45 π, 16 δ", "spin": 2, "S²": 2.01, "highest_filled_level_eV": -2.16, "dipole_D": 0.27, "next_configuration_eV": 0.27, "starts_tried": 18}, {"distance_Å": 0.9, "screening": 0.0113, "electrons": "40 σ, 44 π, 16 δ", "spin": 0, "S²": 0.59, "highest_filled_level_eV": -2.13, "dipole_D": -0.01, "spin_in_other_methods": {"Hartree–Fock": 2, "MP2": 2}, "next_configuration_eV": 0.32, "starts_tried": 13}, {"distance_Å": 1.0, "screening": 0.00801, "electrons": "40 σ, 44 π, 16 δ", "spin": 0, "S²": 0.0, "highest_filled_level_eV": -5.04, "dipole_D": 0.56, "starts_tried": 8}, {"distance_Å": 1.1, "screening": 0.00559, "electrons": "40 σ, 44 π, 16 δ", "spin": 0, "S²": 0.0, "highest_filled_level_eV": -6.66, "dipole_D": 0.28, "starts_tried": 5}, {"distance_Å": 1.2, "screening": 0.00388, "electrons": "40 σ, 44 π, 16 δ", "spin": 0, "S²": 0.0, "highest_filled_level_eV": -7.03, "dipole_D": -0.11, "starts_tried": 5}, {"distance_Å": 1.3, "screening": 0.00271, "electrons": "40 σ, 44 π, 16 δ", "spin": 0, "S²": 0.0, "highest_filled_level_eV": -6.67, "dipole_D": -0.46, "starts_tried": 5}, {"distance_Å": 1.4, "screening": 0.00189, "electrons": "40 σ, 44 π, 16 δ", "spin": 0, "S²": 0.0, "highest_filled_level_eV": -6.4, "dipole_D": -0.77, "starts_tried": 6}, {"distance_Å": 1.5, "screening": 0.00132, "electrons": "40 σ, 44 π, 16 δ", "spin": 0, "S²": 0.0, "highest_filled_level_eV": -6.2, "dipole_D": -1.05, "starts_tried": 7}, {"distance_Å": 1.6, "screening": 0.000913, "electrons": "40 σ, 44 π, 16 δ", "spin": 0, "S²": 0.0, "highest_filled_level_eV": -6.02, "dipole_D": -1.31, "starts_tried": 7}, {"distance_Å": 1.8, "screening": 0.000411, "electrons": "40 σ, 44 π, 16 δ", "spin": 0, "S²": 0.0, "highest_filled_level_eV": -5.69, "dipole_D": -1.8, "starts_tried": 7}, {"distance_Å": 2.0, "screening": 0.000149, "electrons": "40 σ, 44 π, 16 δ", "spin": 0, "S²": 0.0, "highest_filled_level_eV": -5.4, "dipole_D": -2.23, "spin_in_other_methods": {"Hartree–Fock": 2}, "next_configuration_eV": 0.45, "starts_tried": 8}, {"distance_Å": 2.2, "screening": 1.04e-05, "electrons": "41 σ, 43 π, 16 δ", "spin": 2, "S²": 2.01, "highest_filled_level_eV": -5.15, "dipole_D": -1.08, "spin_in_other_methods": {"LDA": 0, "MP2": 0, "CCSD(T)": 0}, "next_configuration_eV": 0.16, "starts_tried": 17}, {"distance_Å": 2.4, "screening": -7.35e-05, "electrons": "41 σ, 43 π, 16 δ", "spin": 2, "S²": 2.01, "highest_filled_level_eV": -4.86, "dipole_D": -1.51, "next_configuration_eV": 0.61, "starts_tried": 17}, {"distance_Å": 2.6, "screening": -0.000111, "electrons": "41 σ, 43 π, 16 δ", "spin": 2, "S²": 2.02, "highest_filled_level_eV": -4.61, "dipole_D": -1.99, "next_configuration_eV": 0.18, "starts_tried": 17}]}, "convergence_with_the_basis": [{"distance_Å": 0.5, "r²SCAN_eV": {"double_zeta": 3530.2, "triple_zeta": 3492.8, "quadruple_zeta": 3467.9}, "triple_over_quadruple_in_%": 0.7}, {"distance_Å": 1.0, "r²SCAN_eV": {"double_zeta": 292.6, "triple_zeta": 288.1, "quadruple_zeta": 287.1}, "triple_over_quadruple_in_%": 0.3}, {"distance_Å": 1.5, "r²SCAN_eV": {"double_zeta": 32.11, "triple_zeta": 31.66, "quadruple_zeta": 31.45}, "triple_over_quadruple_in_%": 0.7}, {"distance_Å": 2.0, "r²SCAN_eV": {"double_zeta": 2.756, "triple_zeta": 2.676, "quadruple_zeta": 2.616}, "triple_over_quadruple_in_%": 2.3}], "against_VASP": {"about": "How close VASP's PAW files can come. These are other runs than those above: r²SCAN without spin and with Fermi smearing of 0.3 eV, for the pair and its atoms, so that both codes treat spin and occupations alike. The values are free energies. VASP had its PBE-made files, a cubic box of 11 Å and the stated cutoff. Its error is against PySCF with all electrons, and includes those of its frozen cores, its overlapping spheres, its cutoff and its box, and that of PySCF's basis. The box's reached 3.5% in tests with Cs, at 3 eV. VASP's error is given as a percentage only where the all-electron repulsion is over 3 eV. A null is a run that didn't converge or finish, as VASP's may not where its spheres overlap far.", "values": [{"distance_Å": 1.1, "all_electrons_eV": 182.3, "VASP_eV": {"In and Sb at 400 eV": 70.65, "In_d and Sb at 400 eV": 61.2, "In_sv_GW and Sb_sv_GW at 900 eV": 175.3}, "error_in_%": {"In and Sb at 400 eV": -61.2, "In_d and Sb at 400 eV": -66.4, "In_sv_GW and Sb_sv_GW at 900 eV": -3.8}}, {"distance_Å": 1.2, "all_electrons_eV": 116.1, "VASP_eV": {"In and Sb at 400 eV": 54.74, "In_d and Sb at 400 eV": 50.09, "In_sv_GW and Sb_sv_GW at 900 eV": 112.5}, "error_in_%": {"In and Sb at 400 eV": -52.8, "In_d and Sb at 400 eV": -56.8, "In_sv_GW and Sb_sv_GW at 900 eV": -3.1}}, {"distance_Å": 1.3, "all_electrons_eV": 74.52, "VASP_eV": {"In and Sb at 400 eV": 41.87, "In_d and Sb at 400 eV": 40.98, "In_sv_GW and Sb_sv_GW at 900 eV": 73.65}, "error_in_%": {"In and Sb at 400 eV": -43.8, "In_d and Sb at 400 eV": -45.0, "In_sv_GW and Sb_sv_GW at 900 eV": -1.2}}, {"distance_Å": 1.4, "all_electrons_eV": 48.19, "VASP_eV": {"In and Sb at 400 eV": 31.44, "In_d and Sb at 400 eV": 32.57, "In_sv_GW and Sb_sv_GW at 900 eV": 48.13}, "error_in_%": {"In and Sb at 400 eV": -34.8, "In_d and Sb at 400 eV": -32.4, "In_sv_GW and Sb_sv_GW at 900 eV": -0.1}}, {"distance_Å": 1.5, "all_electrons_eV": 31.22, "VASP_eV": {"In and Sb at 400 eV": 22.94, "In_d and Sb at 400 eV": 24.63, "In_sv_GW and Sb_sv_GW at 900 eV": 31.2}, "error_in_%": {"In and Sb at 400 eV": -26.5, "In_d and Sb at 400 eV": -21.1, "In_sv_GW and Sb_sv_GW at 900 eV": -0.1}}, {"distance_Å": 1.6, "all_electrons_eV": 20.1, "VASP_eV": {"In and Sb at 400 eV": 16.09, "In_d and Sb at 400 eV": 17.57, "In_sv_GW and Sb_sv_GW at 900 eV": 20.02}, "error_in_%": {"In and Sb at 400 eV": -19.9, "In_d and Sb at 400 eV": -12.6, "In_sv_GW and Sb_sv_GW at 900 eV": -0.4}}, {"distance_Å": 1.8, "all_electrons_eV": 7.692, "VASP_eV": {"In and Sb at 400 eV": 6.7, "In_d and Sb at 400 eV": 7.364, "In_sv_GW and Sb_sv_GW at 900 eV": 7.602}, "error_in_%": {"In and Sb at 400 eV": -12.9, "In_d and Sb at 400 eV": -4.3, "In_sv_GW and Sb_sv_GW at 900 eV": -1.2}}, {"distance_Å": 2.0, "all_electrons_eV": 1.99, "VASP_eV": {"In and Sb at 400 eV": 1.729, "In_d and Sb at 400 eV": 1.907, "In_sv_GW and Sb_sv_GW at 900 eV": 1.927}}, {"distance_Å": 2.2, "all_electrons_eV": -0.647, "VASP_eV": {"In and Sb at 400 eV": -0.688, "In_d and Sb at 400 eV": -0.681, "In_sv_GW and Sb_sv_GW at 900 eV": -0.681}}, {"distance_Å": 2.4, "all_electrons_eV": -1.807, "VASP_eV": {"In and Sb at 400 eV": -1.797, "In_d and Sb at 400 eV": -1.824, "In_sv_GW and Sb_sv_GW at 900 eV": -1.825}}]}, "notes_on_the_results": {"doubts": ["At 0.9 Å a coupled-cluster amplitude is over 0.25, so one determinant describes the pair poorly, and MP2 and CCSD(T) are less sure there."]}, "run_times": ["a free atom's levels in PySCF, in r²SCAN and then Hartree–Fock, to choose its frozen core, 2 runs (1 atoms): 3 to 17 s each on 16 vCPUs (AMD EPYC).", "all-electron runs of a free atom in PySCF: a search of its configurations in r²SCAN, and then LDA, PBE0, ωB97M-V, Hartree–Fock, MP2 and CCSD(T), 2 runs (1 atoms): 30 to 137 s each on 16 vCPUs (AMD EPYC).", "all-electron runs of the pair at each distance in PySCF: a search of its configurations in r²SCAN, and then LDA, PBE0, ωB97M-V, Hartree–Fock, MP2 and CCSD(T) (2 atoms): 3,993 s on 32 vCPUs (AMD EPYC).", "a search of the pair's configurations, in all-electron Hartree–Fock in PySCF (2 atoms): 1,458 s on 16 vCPUs (Intel Xeon).", "all-electron r²SCAN single points without spin in PySCF, of the pair and its atoms (2 atoms): 138 s on 16 vCPUs (AMD EPYC)."]}